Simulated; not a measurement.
{"formula": "LaMoB4", "space_group": "Pbam", "property": "band gap", "method": {"name": "HSE06, without phonons or spin–orbit coupling, but for the values that name the coupling", "program": "dft", "known_error": "In our tests on 27 semiconductors to which it gave under 1 eV, HSE06 missed the measured gap by 0.2 eV on average."}, "notes": ["HSE06's band edges were sought on its k-mesh, at points where the ground state's bands lie at or near their edges, and where its own levels pointed to a narrower gap. So a place that symmetry doesn't fix is usually taken from those bands, and is only rough.", "Coordinates of k are in the reciprocal axes of the conventional cell."], "structure": {"cell": {"a": 6.174, "b": 11.961, "c": 3.769}, "sites": [["La", "4g", 0.1239, 0.1508, 0], ["Mo", "4g", 0.1244, 0.4191, 0], ["B", "4h", 0.0235, 0.6881, 0.5], ["B", "4h", 0.1111, 0.5454, 0.5], ["B", "4h", 0.1413, 0.9674, 0.5], ["B", "4h", 0.2241, 0.8185, 0.5]], "relaxed_in": "r²SCAN", "starting_structure": "a calculated one from the Alexandria database"}, "values": {"band_gap_eV": 0.47, "gap_type": "indirect", "valence_top_at": "near k = (0.29, 0, 0)", "conduction_bottom_at": "near k = (0.45, 0, 0.09)", "least_direct_gap_eV": 0.57, "least_direct_gap_at": "near k = (0.32, 0, 0)", "band_gap_with_spin_orbit_eV": 0.47}, "ground_state": {"method": "r²SCAN", "program": "dft", "energy_above_hull_meV_per_atom": 43, "band_gap_eV": 0.29, "magnetic_order": "none"}, "notes_on_the_results": {"notes": ["At their nearest, the two edges' k-points lie 0.22 Å⁻¹ apart.", "Spin–orbit coupling doesn't change the gap in r²SCAN on this structure, and so is taken not to change HSE06's."]}, "run_times": {"this_property": ["HSE06 single point with band energies, 3 runs (24 atoms, 64 k-points): from 46 s (bands at 7 k-points) to 51 s (bands at 5 k-points) on 16 vCPUs (AMD EPYC), summing to 2.5 min.", "r²SCAN+SOC single point with band energies (24 atoms, 60 k-points, with a search for the band edges over many further k-points): 26 s on 16 vCPUs (AMD EPYC).", "Together these used 46 vCPU-minutes.", "Of these, the runs added for a study of the band edges with spin–orbit coupling (methods run: r²SCAN+SOC) used 6.9 vCPU-minutes.", "A calculation may also rest on runs that weren't added for it."]}}